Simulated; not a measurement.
{"material": "amorphous SiO₂/largely crystalline HfO₂ with an oxide layer of 75% Pm and 25% W", "family": "dipole layers between amorphous silica and largely crystalline hafnia", "design": {"dopant": "W", "codopant": "Pm", "share": 75}, "added_cations_1e14_per_cm2": {"Pm": 5.44, "W": 1.81}, "method": "Learned potentials made this structure. NEP89 quenched the two films, and PET-MAD relaxed them, and then, with every mass set to 25 u, melted the middle of the stack at 5000 K, held it at 3200 K for 4.5 ps, cooled it to 1400 K in 9 ps and then to 100 K, and relaxed it. r²SCAN in our DFT code at 500 eV (PAW, Γ point, dipole correction) then relaxed it for up to 12 steps, towards 0.12 eV/Å. Atoms tagged 0 stayed where the potentials put them, and those tagged 2 moved as one body. The undoped stacks' and crystalline oxides' values were calculated beforehand in our DFT code, with the same PAW files. A threshold shift is the vacuum step of a blank, which is the same stack with a layer of HfO₂, less this stack's. The learned potential is poor for open 4f shells, so it melted La in place of Pm, and only the DFT relaxation tells the two apart. There Pm is trivalent, with its 4f electrons held in the core, so their levels are left out of the gap.", "check_against_measurements": "This method missed its check: for six elements, differences between mean shifts were 0.32 V off, where 0.25 was allowed and predicting no change gives 0.44. That supports a large change's direction, and not its size. The other quantities are unchecked. No measured shift was compared for Pm. No measured shift was compared for W.", "limits": "There is no silicon channel, gate metal or fixed charge, and the layer was put at the interface by hand. The potentials have no explicit long-range electrostatics. PET-MAD's energies favour large dipoles more than r²SCAN's do, so it probably exaggerates differences between layers. The slab's free faces can set its gap. The melt's height is fixed by an assumed volume for each oxide, which the added thickness mostly repeats.", "note": "This is one small glass. Its step scatters from glass to glass by 0.6 to 1.2 V, depending on the layer, so only the mean of many is a prediction. A state's shares are as our DFT code divides it among the atoms, and another division would give other shares.", "caution": "Some of these results are doubtful; see the notes after them.", "zero_of_the_shifts": "The blank only adds HfO₂ to HfO₂, which should shift nothing, yet its vacuum step lies 0.26 ± 0.05 V from that of the stack with no layer, for an unknown cause. So the zero of these shifts is unsure by about that much, and those from the blank were mostly more negative than the measured ones.", "threshold_shift_of_all_cells_V": {"mean": -0.418, "standard_error": 0.075, "cells": 128, "mean_from_the_stack_with_no_layer": -0.153}, "r2SCAN": {"vacuum_step_hafnia_less_silica_eV": -1.133, "slab_gap_eV": 3.009, "highest_filled_state_shares": {"O": 0.95, "Si": 0.0, "Hf": 0.04, "Pm": 0.0, "W": 0.0}, "lowest_empty_state_shares": {"O": 0.39, "Si": 0.01, "Hf": 0.05, "Pm": 0.01, "W": 0.55}, "threshold_shift_V": -0.46, "largest_force_left_eV_per_angstrom": 0.125, "dopants": {"Pm": {"effective_coordination_number": 5.72, "oxygen_bond_angstrom": 2.378, "share_of_its_oxygens_on_Si": 0.38, "share_of_its_oxygens_on_Hf": 0.72}, "W": {"effective_coordination_number": 4.59, "oxygen_bond_angstrom": 1.842, "share_of_its_oxygens_on_Si": 0.2, "share_of_its_oxygens_on_Hf": 0.6}}, "Si_O_Si_bridges": 43, "oxygens_on_one_Si": 11, "O_O_bonds": 0}, "structure_from_the_learned_potentials": {"cell_angstrom": [10.5, 10.5, 30.0], "elements": "O O O Si O O Si O O Si Si Si O O Si Si O Si O Si O Si Si Si O O Si O Si O O O Si Si O O Si O O Si O O Si O O O O O O O O O O Si O Si Si O O Si O O O O O O O O Si O O O O O O O Hf Hf Hf Hf Hf Hf O Hf O Hf O O O O Hf O Hf O O O Hf O O Hf O O O O O O Hf Hf O O O O Hf Hf O O O O O O O O O O Hf O O O O O Hf Hf Hf Hf O Hf O Hf O O O O O Hf O O Pm O O O O Pm O O O Pm W Pm O O Pm O W O O Pm O", "tags": "10010000100000111011110111110010001010000100001011110011000110000111010121122221211111121222112222112211111121212121211121222121221122221212122111111111111111111111111", "positions_angstrom": [[0.707, 0.403, 12.969], [1.394, 6.51, 7.612], [8.62, 4.161, 5.355], [0.919, 6.98, 11.375], [8.257, 10.079, 8.895], [5.277, 7.773, 5.827], [3.845, 8.242, 6.395], [9.301, 0.424, 6.793], [5.104, 8.475, 10.187], [4.896, 7.31, 9.105], [1.675, 0.043, 8.981], [8.517, 4.153, 8.483], [9.757, 8.275, 7.526], [2.667, 0.768, 7.944], [8.248, 10.42, 10.493], [7.519, 2.846, 10.628], [8.557, 7.681, 12.919], [6.628, 7.547, 6.681], [4.432, 5.974, 9.855], [3.886, 5.136, 16.071], [4.331, 2.46, 10.341], [7.922, 8.965, 13.713], [4.367, 3.67, 6.398], [5.55, 8.903, 11.732], [9.69, 9.822, 10.968], [10.467, 6.05, 12.332], [9.42, 6.427, 13.524], [1.054, 8.453, 12.091], [2.022, 5.938, 6.23], [6.277, 7.185, 8.248], [6.336, 8.815, 13.35], [3.202, 4.806, 6.263], [3.911, 0.792, 6.933], [8.727, 9.536, 7.444], [6.656, 2.358, 9.373], [3.847, 7.892, 7.999], [0.638, 9.962, 11.629], [3.892, 2.138, 5.975], [4.679, 3.568, 7.987], [0.535, 7.675, 8.333], [0.061, 2.708, 6.524], [7.932, 8.545, 15.273], [7.195, 4.681, 6.025], [7.486, 8.92, 6.613], [1.434, 8.998, 8.577], [0.747, 5.16, 5.513], [8.361, 1.498, 10.987], [3.81, 9.864, 6.152], [0.294, 7.09, 9.869], [6.471, 3.209, 11.815], [4.339, 9.827, 12.244], [4.263, 2.278, 13.033], [7.202, 4.192, 7.563], [10.064, 4.243, 6.175], [6.988, 9.708, 11.213], [4.01, 6.068, 11.431], [5.148, 2.332, 8.916], [7.341, 6.294, 5.964], [0.371, 0.977, 8.779], [4.826, 3.094, 11.793], [1.805, 0.04, 10.618], [2.702, 7.331, 5.64], [9.688, 4.899, 7.626], [8.979, 2.593, 8.6], [5.714, 4.137, 5.547], [2.423, 6.388, 11.458], [4.29, 4.616, 12.05], [8.209, 4.285, 10.101], [9.943, 1.676, 7.648], [4.988, 7.13, 12.242], [5.21, 1.019, 7.929], [7.752, 2.866, 16.84], [10.022, 0.79, 24.645], [4.507, 9.535, 18.64], [4.497, 4.053, 18.78], [1.273, 3.183, 22.629], [3.026, 4.6, 23.11], [1.273, 1.938, 24.217], [8.279, 7.182, 24.22], [10.24, 5.648, 19.343], [6.525, 4.601, 23.11], [8.12, 3.333, 20.45], [1.337, 4.123, 18.705], [8.284, 8.865, 20.343], [7.986, 6.189, 16.704], [4.893, 8.618, 20.445], [6.53, 9.775, 21.015], [8.284, 8.432, 22.637], [9.604, 7.315, 20.248], [1.275, 5.711, 22.83], [10.026, 9.846, 23.123], [1.276, 8.432, 22.637], [1.474, 10.486, 17.223], [0.003, 6.768, 17.63], [10.029, 8.479, 24.599], [3.024, 8.481, 24.593], [8.274, 1.935, 24.215], [3.022, 3.233, 24.585], [8.458, 4.699, 18.961], [1.402, 3.008, 16.967], [10.023, 3.231, 24.59], [4.774, 0.462, 22.826], [10.084, 9.772, 21.019], [6.433, 2.326, 19.42], [1.362, 9.527, 18.871], [4.39, 6.789, 19.817], [9.156, 8.05, 16.797], [3.024, 5.424, 19.349], [4.776, 5.715, 22.822], [3.333, 1.674, 20.422], [6.522, 3.232, 24.581], [6.449, 4.412, 20.985], [3.022, 9.849, 23.119], [8.63, 4.448, 15.903], [3.029, 6.038, 24.638], [2.771, 1.54, 17.499], [8.276, 0.459, 22.831], [8.98, 1.682, 19.74], [8.702, 9.454, 18.324], [3.136, 4.328, 21.002], [3.024, 0.792, 24.641], [5.55, 8.089, 16.39], [1.272, 0.46, 22.832], [4.772, 3.188, 22.626], [6.524, 9.85, 23.118], [6.794, 7.708, 19.631], [6.526, 6.038, 24.637], [6.47, 0.237, 17.402], [8.28, 3.183, 22.629], [8.277, 5.712, 22.826], [8.411, 1.11, 17.902], [4.769, 2.968, 20.525], [4.773, 1.938, 24.211], [4.777, 7.185, 24.216], [10.025, 6.036, 24.642], [10.026, 4.598, 23.114], [10.012, 4.251, 20.935], [1.276, 7.183, 24.221], [4.766, 0.52, 15.615], [6.527, 8.48, 24.59], [3.009, 9.255, 21.009], [4.775, 8.437, 22.634], [6.522, 0.792, 24.639], [1.14, 8.505, 20.522], [3.054, 9.34, 16.371], [1.058, 1.354, 15.333], [5.215, 2.441, 17.11], [9.32, 2.611, 14.133], [3.109, 3.719, 16.007], [0.291, 9.118, 16.193], [10.185, 6.848, 14.881], [1.722, 7.264, 15.875], [0.137, 1.538, 17.809], [5.487, 4.839, 16.23], [9.048, 0.65, 15.954], [6.376, 5.785, 18.59], [4.965, 9.671, 16.895], [1.194, 2.148, 20.438], [3.717, 6.154, 14.824], [0.004, 4.199, 16.173], [6.045, 6.624, 14.396], [1.525, 6.588, 19.992], [9.916, 1.026, 14.441], [8.719, 10.345, 13.497], [8.302, 5.302, 14.021], [3.263, 0.49, 13.697], [3.202, 5.973, 17.314]]}, "structure_after_r2SCAN": {"cell_angstrom": [10.5, 10.5, 30.0], "elements": "O O O Si O O Si O O Si Si Si O O Si Si O Si O Si O Si Si Si O O Si O Si O O O Si Si O O Si O O Si O O Si O O O O O O O O O O Si O Si Si O O Si O O O O O O O O Si O O O O O O O Hf Hf Hf Hf Hf Hf O Hf O Hf O O O O Hf O Hf O O O Hf O O Hf O O O O O O Hf Hf O O O O Hf Hf O O O O O O O O O O Hf O O O O O Hf Hf Hf Hf O Hf O Hf O O O O O Hf O O Pm O O O O Pm O O O Pm W Pm O O Pm O W O O Pm O", "tags": "10010000100000111011110111110010001010000100001011110011000110000111010121122221211111121222112222112211111121212121211121222121221122221212122111111111111111111111111", "positions_angstrom": [[0.754, 0.245, 12.968], [1.394, 6.51, 7.612], [8.62, 4.161, 5.355], [0.934, 6.876, 11.289], [8.257, 10.079, 8.895], [5.277, 7.773, 5.827], [3.845, 8.242, 6.395], [9.301, 0.424, 6.793], [5.132, 8.462, 10.18], [4.896, 7.31, 9.105], [1.675, 0.043, 8.981], [8.517, 4.153, 8.483], [9.757, 8.275, 7.526], [2.667, 0.768, 7.944], [8.256, 10.434, 10.485], [7.525, 2.848, 10.627], [8.738, 7.588, 12.772], [6.628, 7.547, 6.681], [4.461, 5.938, 9.802], [4.015, 4.976, 15.752], [4.333, 2.397, 10.342], [8.021, 8.786, 13.614], [4.367, 3.67, 6.398], [5.592, 8.871, 11.712], [9.687, 9.804, 10.964], [10.52, 5.859, 12.18], [9.497, 6.267, 13.376], [1.047, 8.341, 12.011], [2.022, 5.938, 6.23], [6.277, 7.185, 8.248], [6.46, 8.6, 13.208], [3.202, 4.806, 6.263], [3.911, 0.792, 6.933], [8.727, 9.536, 7.444], [6.656, 2.372, 9.372], [3.847, 7.892, 7.999], [0.651, 9.864, 11.597], [3.892, 2.138, 5.975], [4.679, 3.568, 7.987], [0.535, 7.675, 8.333], [0.061, 2.708, 6.524], [8.063, 8.293, 15.14], [7.195, 4.681, 6.025], [7.486, 8.92, 6.613], [1.434, 8.998, 8.577], [0.747, 5.16, 5.513], [8.386, 1.51, 10.976], [3.81, 9.864, 6.152], [0.26, 7.042, 9.82], [6.469, 3.175, 11.821], [4.345, 9.701, 12.269], [4.309, 2.201, 13.064], [7.202, 4.192, 7.563], [10.064, 4.243, 6.175], [6.971, 9.771, 11.19], [4.018, 5.977, 11.371], [5.148, 2.332, 8.916], [7.341, 6.294, 5.964], [0.371, 0.977, 8.779], [4.825, 3.01, 11.801], [1.806, 0.002, 10.612], [2.702, 7.331, 5.64], [9.688, 4.899, 7.626], [8.979, 2.593, 8.6], [5.714, 4.137, 5.547], [2.44, 6.313, 11.346], [4.265, 4.525, 12.0], [8.207, 4.289, 10.1], [9.943, 1.676, 7.648], [5.007, 7.01, 12.173], [5.21, 1.019, 7.929], [7.685, 2.741, 16.537], [10.368, 0.336, 24.258], [4.705, 9.028, 18.197], [4.866, 3.611, 18.352], [1.619, 2.729, 22.243], [3.372, 4.146, 22.724], [1.619, 1.484, 23.83], [8.625, 6.728, 23.834], [10.609, 5.246, 18.934], [6.871, 4.147, 22.723], [8.524, 2.951, 20.113], [1.714, 3.776, 18.41], [8.601, 8.381, 20.036], [8.19, 5.907, 16.547], [5.223, 8.202, 20.003], [6.847, 9.351, 20.62], [8.63, 7.978, 22.251], [9.962, 6.88, 19.878], [1.621, 5.257, 22.443], [10.372, 9.392, 22.736], [1.622, 7.978, 22.25], [1.728, 10.153, 16.943], [0.289, 6.475, 17.312], [10.375, 8.025, 24.213], [3.37, 8.027, 24.206], [8.62, 1.481, 23.828], [3.369, 2.779, 24.199], [8.811, 4.305, 18.617], [1.724, 2.679, 16.667], [10.37, 2.777, 24.204], [5.12, 0.008, 22.44], [10.436, 9.326, 20.621], [6.862, 1.81, 19.148], [1.781, 8.82, 18.327], [4.783, 6.331, 19.457], [9.332, 7.735, 16.581], [3.389, 5.024, 19.018], [5.122, 5.261, 22.435], [3.675, 1.244, 19.89], [6.868, 2.778, 24.194], [6.792, 3.984, 20.57], [3.368, 9.395, 22.733], [8.8, 4.155, 15.689], [3.375, 5.584, 24.252], [3.315, 1.056, 16.738], [8.622, 0.005, 22.444], [9.355, 1.339, 19.336], [8.773, 9.17, 18.071], [3.468, 3.829, 20.614], [3.37, 0.338, 24.255], [5.639, 7.898, 15.912], [1.618, 0.006, 22.446], [5.118, 2.734, 22.24], [6.87, 9.396, 22.732], [7.146, 7.218, 19.301], [6.872, 5.584, 24.251], [6.374, 0.106, 17.114], [8.626, 2.729, 22.242], [8.623, 5.258, 22.44], [8.158, 0.741, 17.83], [5.11, 2.49, 20.098], [5.119, 1.484, 23.824], [5.123, 6.731, 23.83], [10.371, 5.582, 24.256], [10.372, 4.144, 22.728], [10.391, 3.844, 20.573], [1.622, 6.729, 23.835], [5.138, 0.172, 15.036], [6.873, 8.026, 24.204], [3.351, 8.827, 20.62], [5.121, 7.983, 22.248], [6.868, 0.338, 24.253], [1.49, 8.076, 20.121], [3.17, 9.085, 15.764], [1.164, 1.171, 15.202], [5.348, 2.231, 16.367], [9.384, 2.46, 14.077], [3.342, 3.499, 15.671], [0.401, 8.933, 15.923], [10.32, 6.598, 14.724], [1.858, 7.059, 15.695], [0.998, 1.24, 17.889], [5.626, 4.733, 15.863], [9.226, 0.605, 16.032], [6.714, 5.271, 18.313], [4.979, 9.433, 16.426], [1.577, 1.957, 20.056], [3.754, 6.016, 14.553], [0.153, 3.774, 16.118], [6.11, 6.424, 14.136], [1.882, 6.142, 19.686], [9.963, 0.865, 14.423], [8.728, 10.237, 13.529], [8.348, 5.178, 13.849], [3.284, 0.388, 13.665], [3.308, 5.709, 17.03]]}, "notes_on_the_results": {"known_limit": "Where our DFT code holds a lanthanide's 4f shell in the core, it uses pslibrary's PAW files with an added f projector. That projector was set by agreement with VASP, so a repeat in VASP isn't wholly independent. "}, "run_times": ["melt and quench of 2 cells with the learned potential PET-MAD, 64 runs (167 atoms): 3,200 to 5,192 s each on 4 vCPUs (AMD EPYC, Intel Xeon).", "r²SCAN relaxation in our DFT code, 128 runs (167 atoms): 168 to 844 s each on 16 vCPUs (AMD EPYC, Intel Xeon).", "HSE06 single point in our DFT code, 4 runs (167 atoms): 476 to 1,114 s each on 16 vCPUs (AMD EPYC, Intel Xeon)."]}